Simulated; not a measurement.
{"title": "Selective deposition: binding and first reactions of Si₃H₈ [trisilane] on methylated amorphous SiO₂ (a model of SiOCH), with 2.8 Si–CH₃ and 1.4 OH per nm²", "notation": "A star marks what is bound to the surface. SiH₃ is silyl.", "series": [{"series": "Selective deposition: Si₃H₈ [trisilane] on each surface", "what_changes": "the surface"}, {"series": "Selective deposition: each precursor on methylated amorphous SiO₂ (a model of SiOCH), with 2.8 Si–CH₃ and 1.4 OH per nm²", "what_changes": "the precursor"}], "method": {"slab": "The slab was cut from a glass that the learned potential PET-MAD-S 1.6 quenched from the melt, and that r²SCAN+rVV10 relaxed to zero stress. Its lower part is held, and the cut bonds there are capped with H or OH. That potential chose which silanols to condense, and CH₃ then took the place of four of the six OH that were left. One OH lies in the open, and the other is sheltered, on a Si that also bears a CH₃. r²SCAN+rVV10 relaxed that, and found none of a learned potential's annealed forms lower. For this record DFT relaxed all but the 34 held atoms of the slab's 109 (Si₂₉C₄H₂₀O₅₆), in a periodic cell of 12.05 by 12.04 Å at 91° (1.45 nm²) that is 32.5 Å high.", "dft": "Plane-wave PAW DFT, with a cutoff of 540 eV (around which the plane waves fade out), the Γ point alone, Gaussian smearing of 0.01 eV and a dipole correction. Each gas is one molecule in a box, at the same cutoff. Structures were converged on r²SCAN+rVV10's own forces, to 0.03 eV/Å unless a doubt says otherwise, by our optimiser, in which a learned potential only chooses the next point. Each energy is then a single point with a search for lower electronic states, magnetic ones included. The values in HSE06-D3(BJ), optB88-vdW, rev-vdW-DF2 and ωB97M-V are such single points on r²SCAN+rVV10's structures, and not those methods' own minima or saddles.", "search_for_poses": "Poses of the whole molecule were proposed by the learned potential PET-MAD-S 1.6.0 and another learned potential, from 240 starts and by brief heating. DFT relaxed 6 of the lowest. The bound state is the lowest that stayed whole, of those and of the reactions' own starts, and a lower one may exist.", "search_for_reactions": "The sorts of reaction were chosen by rule, from the molecule's groups and the face's sites. Each was searched with the potential PET-MAD (PET-MAD-S 1.6, learned from r²SCAN without spin), with D3(BJ) added, from many docked starts at a few sites of each kind and from the lowest poses, by climbing from half-made bonds and by driving them. A second search with a learned potential proposed further paths. DFT followed the likeliest paths of the likeliest sorts, going by their tops and by how firmly their products are held. A product is its own path's, and a lower one may lie at another site. A saddle has a negative curvature in DFT, and was followed down on both sides. No barrier was searched for between the gas, the bound state and a path's own start. A lower path, or another reaction altogether, may exist.", "warnings": "The optimiser's points go through the program's interface for dynamics, which can warn of a trajectory's energy whenever the search jumps to an unrelated structure. A real change of electronic state at a given structure shows against its single point, and is then listed as a doubt.", "states": "All of these are r²SCAN+rVV10's, unless a key names another method. An atom's number is its place in the cell, and a bonded neighbour is any atom within about 1.3 times the sum of the covalent radii, which at a saddle can be a mere contact. Energies count from the surface before the step, with any arriving gas far away. An imaginary wavenumber is from DFT's curvature along a direction that the optimiser's model gave, so its size is a lower limit. Bader's charges are left out where their basins were doubtful, and on a slab with covalent bonds between like atoms, where their signs can mislead. Löwdin's are on another scale, and are too positive by the electrons that their orbitals miss, as their mean shows. A slab's gap and edges are those of the whole thin slab at its k-points, surface states and underside included, so they aren't the material's own. Where a molecule has no bound empty level, its LUMO is a state of its box. The dipole is the whole cell's, and is positive where its positive end is on top. Lists of vibrations hold the other atoms still, and so can give a smaller imaginary one. Positions are those of the molecule and the atoms that hold it, with the vacuum along +z."}, "known_errors": ["This method's transition states missed our check against measurements: r²SCAN+rVV10 put 18 of 19, mostly of small molecules on silicon and metals, lower against the gas than experiments do, and was off by 0.38 eV on average (76% of their mean size, or 3.7 decades in a rate at 250 °C), and rev-vdW-DF2 by 0.30 eV (59%). A second check judged r²SCAN+rVV10's mean errors by pass marks that we fixed beforehand. Its measurements are mostly of small molecules, and its desorptions mostly of weakly bound ones, near 200 K. The 55 free-energy barriers to desorption from metals were 22% off, mostly too high, which passes, but is no better than guessing one value for all (rev-vdW-DF2 was 30% off, mostly too low, and misses). Without Au and Ag r²SCAN+rVV10's error is 32%, which would miss. The 31 on bare oxides and graphite were 18% off, which passes (rev-vdW-DF2 was 29% off, and misses). The 20 prefactors of desorption were 1.5 decades off, mostly too high, which only just passes, but is no better than guessing one value for all. The 16 free-energy barriers to a first reaction on metals were 26% off, mostly too low, which misses (rev-vdW-DF2 was 26% off, mostly too low, and misses). The 14 free-energy barriers to a layer's decomposition on metals were 51% off, mostly too high, which misses, and is no better than guessing one value for all (rev-vdW-DF2 was 50% off, and misses). The worst was four times too high, in a perfect layer that left its fragments no free site, and 3 more layers gave no value. The 10 chances that a precursor reacts at a collision were 4.2 decades off, too high in 8, which misses, and is no better than guessing one value for all (rev-vdW-DF2 was 4.0 decades off, too high in 8, and misses). About half of those references are our estimates from the dose that saturates a face, whereas the calculation is for its best site. The 12 chances that H₂ or CH₄ reacts at a collision with a metal were 1.6 decades off, too high in 12, which passes (rev-vdW-DF2 was 1.0 decades off, too high in 10, and passes). The 43 full layers' densities were 27% off, which misses. On metals the outcome was right for 42 of 43 molecules that react on heating, and 18 of 27 that leave whole, which misses. Another 5 of its slowest cases hadn't ended. No rate was checked for a precursor of Mo, Ru or Hf, on a native oxide, or for any precursor on a layer.", "In r²SCAN+rVV10, 39 bound states moved by 0.02 eV on average (1% of the binding), and by 0.2 eV at most. The tops of 34 fastest reactions moved by 0.11 eV (11% of the barrier): four were lower by 0.1 to 0.5 eV, and three were higher, the worst by 0.8 and 1.2 eV. Once a slower reaction's top fell by 0.5 eV, which made it the fastest. Both searches share their potentials and their rules for sites, so they can miss the same path.", "Outside the rates, energies are electronic ones, extrapolated to no smearing, with no zero-point, thermal or entropy terms and no spin–orbit coupling. They hold for this slab and coverage, and the slab's size wasn't varied for this case.", "The face is one ideal slab, without steps, defects or impurities other than any that its description names, and it carries one such molecule in each cell.", "These are calculated steps on ideal slabs, and no forecast of whether or where a film grows, even where the methods agree. A rule that we built on such steps called 22 of 50 published cases of selective deposition rightly (44%), where always saying “no selectivity” gets 25.", "The SiOCH slab may not be in its lowest form. "], "doubts": ["This is one patch of 1.5 nm² of one glass, whose sites differ from each other and from other patches'. It has strained small rings, and hollows about 5 Å deep. Its methyls are all on top, where a real low-k film also has them inside, and often pores."], "binding": {"value": {"quantity": "adsorption energy, which is negative where it binds. With its sign turned it's the barrier to desorption, if none lies in the way of adsorption", "eV": {"r²SCAN+rVV10": -0.48, "HSE06-D3(BJ)": -0.68, "optB88-vdW": -0.71, "rev-vdW-DF2": -0.49, "ωB97M-V": -0.57}, "agreement": "The slab's 5 methods with dispersion agree on the sign, and span 0.23 eV, or 48% of r²SCAN+rVV10's value."}, "relaxed_poses_above_the_lowest_in_r²SCAN+rVV10_eV": "0.00, 0.00, 0.01, 0.01, 0.01, 0.02. These are the relaxations' own energies, before any search for a lower magnetic state.", "held_by": "1 dihydrogen bond between its H and the face's H", "shortest_distances_Å": {"its H to the face's H": 1.96}, "states": {"the surface alone": {"bonded_neighbours_Å": {"H107": "O106 0.96"}, "loewdin_charges_e": {"H107": 0.44, "mean of all atoms": 0.06}, "gap_eV": {"r²SCAN+rVV10": 6.29, "HSE06-D3(BJ)": 7.33}, "band_edges_from_the_vacuum_eV": {"r²SCAN+rVV10": {"highest_filled": -7.73, "lowest_empty": -1.43}, "HSE06-D3(BJ)": {"highest_filled": -8.57, "lowest_empty": -1.24}}, "dipole_e_Å": -0.13}, "the free molecule": {"bonded_neighbours_Å": {"Si110": "H111 1.49, H112 1.49, Si113 2.34, Si117 2.34", "H111": "Si110 1.49"}, "loewdin_charges_e": {"Si110": 0.24, "H111": -0.06, "mean of all atoms": 0.05}, "homo_lumo_gap_eV": {"r²SCAN+rVV10": 6.35, "HSE06-D3(BJ)": 6.89}}, "the bound molecule": {"bonded_neighbours_Å": {"H107": "O106 0.96", "Si110": "H112 1.49, H111 1.50, Si113 2.34, Si117 2.34", "H111": "Si110 1.50"}, "loewdin_charges_e": {"H107": 0.42, "Si110": 0.21, "H111": -0.1, "mean of all atoms": 0.06}, "gap_eV": {"r²SCAN+rVV10": 5.72, "HSE06-D3(BJ)": 6.37}, "dipole_e_Å": -0.2}}, "vibrations": {"method": "r²SCAN+rVV10, harmonic, with imaginary wavenumbers written as negative", "moving_atoms": "H8Si3", "zero_point_energy_less_the_reactants_eV": 0.04, "wavenumbers_per_cm": [2250, 2243, 2237, 2224, 2206, 2197, 2178, 2145, 957, 954, 941, 939, 935, 873, 853, 717, 711, 584, 556, 477, 458, 446, 371, 343, 200, 153, 110, 91, 69, 51, 46, 34, 27]}, "positions_Å": "O106 11.12 0.88 15.90; H107 11.98 0.46 16.01; Si110 14.60 0.84 16.93; H111 13.85 -0.12 16.06; H112 13.60 1.31 17.94; Si113 15.14 2.69 15.61; H114 16.11 2.38 14.54; H115 13.88 3.17 15.01; H116 15.69 3.78 16.47; Si117 16.30 -0.31 18.07; H118 16.01 -1.77 18.06; H119 16.30 0.16 19.48; H120 17.64 -0.07 17.50"}, "reactions": [{"sort": "exchange of its H with the face's O–H", "equation": "O–H* + Si₃H₈ → O–SiH(SiH₃)₂* + H₂", "reacting_bonds": {"where_the_path's_search_began": "at an OH bonded to one Si, with that group's own hydrogen", "bonds_to_form": ["H107–H111", "Si110–O106"], "bonds_to_break": ["O106–H107", "Si110–H111"]}, "outcome": "One saddle was found on the path.", "values": [{"quantity": "barrier, from the bound molecule to the highest saddle", "eV": {"r²SCAN+rVV10": 1.59, "HSE06-D3(BJ)": 1.66, "optB88-vdW": 1.65, "rev-vdW-DF2": 1.59, "ωB97M-V": 1.76}, "agreement": "The slab's 5 methods with dispersion span 0.17 eV, or 11% of r²SCAN+rVV10's value."}, {"quantity": "energy of the highest saddle, from the reactants apart", "eV": {"r²SCAN+rVV10": 1.11, "HSE06-D3(BJ)": 0.99, "optB88-vdW": 0.94, "rev-vdW-DF2": 1.09, "ωB97M-V": 1.19}, "agreement": "The slab's 5 methods with dispersion agree on the sign, and span 0.25 eV, or 23% of r²SCAN+rVV10's value."}, {"quantity": "reaction energy with all the products on the surface, from the reactants apart", "eV": {"r²SCAN+rVV10": -1.02, "HSE06-D3(BJ)": -1.12, "optB88-vdW": -1.27, "rev-vdW-DF2": -1.02, "ωB97M-V": -1.08}, "agreement": "The slab's 5 methods with dispersion agree on the sign, and span 0.25 eV, or 25% of r²SCAN+rVV10's value."}, {"quantity": "reaction energy with the by-product in the gas, from the reactants apart", "eV": {"r²SCAN+rVV10": -0.97, "HSE06-D3(BJ)": -1.05, "optB88-vdW": -1.18, "rev-vdW-DF2": -0.96, "ωB97M-V": -1.02}, "agreement": "The slab's 5 methods with dispersion agree on the sign, and span 0.22 eV, or 23% of r²SCAN+rVV10's value."}, {"quantity": "desorption energy of the by-product, which includes the surface's relaxation afterwards, with no barrier searched for", "eV": {"r²SCAN+rVV10": 0.05, "HSE06-D3(BJ)": 0.08, "optB88-vdW": 0.09, "rev-vdW-DF2": 0.06, "ωB97M-V": 0.07}, "agreement": "The slab's 5 methods with dispersion agree on the sign, and span 0.04 eV, about a value near zero."}], "states": [{"state": "the path's start", "is": "a minimum", "energy_eV": -0.43, "lengths_Å": {"H107–H111": 2.25, "Si110–O106": 3.5, "O106–H107": 0.96, "Si110–H111": 1.49}, "bonded_neighbours_Å": {"O106": "H107 0.96, Si71 1.62", "H107": "O106 0.96", "Si110": "H112 1.48, H111 1.49, Si117 2.34, Si113 2.34", "H111": "Si110 1.49"}, "loewdin_charges_e": {"O106": -0.76, "H107": 0.43, "Si110": 0.24, "H111": -0.09, "mean of all atoms": 0.06}, "gap_eV": {"r²SCAN+rVV10": 5.69, "HSE06-D3(BJ)": 6.33}, "dipole_e_Å": -0.14}, {"state": "the saddle", "is": "a saddle", "energy_eV": 1.11, "lengths_Å": {"H107–H111": 1.18, "Si110–O106": 1.88, "O106–H107": 1.11, "Si110–H111": 1.73}, "angles_deg": {"O106–H107–H111": 131, "Si110–H111–H107": 82, "H107–O106–Si110": 77, "H111–Si110–O106": 70}, "imaginary_wavenumber_per_cm": 1127, "bonded_neighbours_Å": {"O106": "H107 1.11, Si71 1.65, Si110 1.88", "H107": "O106 1.11", "Si110": "H112 1.51, H111 1.73, O106 1.88, Si113 2.33, Si117 2.34", "H111": "Si110 1.73"}, "loewdin_charges_e": {"O106": -0.75, "H107": 0.35, "Si110": 0.5, "H111": -0.2, "mean of all atoms": 0.06}, "gap_eV": {"r²SCAN+rVV10": 4.71, "HSE06-D3(BJ)": 5.35}, "dipole_e_Å": -0.31}, {"state": "the path's end", "is": "a minimum", "energy_eV": -1.02, "lengths_Å": {"H107–H111": 0.74, "Si110–O106": 1.66, "O106–H107": 2.65, "Si110–H111": 3.97}, "bonded_neighbours_Å": {"O106": "Si71 1.61, Si110 1.66", "H107": "H111 0.74", "Si110": "H112 1.48, O106 1.66, Si113 2.34, Si117 2.34", "H111": "H107 0.74"}, "loewdin_charges_e": {"O106": -0.81, "H107": 0.03, "Si110": 0.69, "H111": 0.04, "mean of all atoms": 0.06}, "gap_eV": {"r²SCAN+rVV10": 5.27, "HSE06-D3(BJ)": 6.0}, "dipole_e_Å": -0.13}, {"state": "the surface after the step", "is": "a minimum", "lengths_Å": {"Si110–O106": 1.66}, "bonded_neighbours_Å": {"O106": "Si71 1.61, Si110 1.66", "Si110": "H112 1.48, O106 1.66, Si113 2.34, Si117 2.34"}, "loewdin_charges_e": {"O106": -0.81, "Si110": 0.69, "mean of all atoms": 0.06}, "gap_eV": {"r²SCAN+rVV10": 5.26, "HSE06-D3(BJ)": 5.97}, "band_edges_from_the_vacuum_eV": {"r²SCAN+rVV10": {"highest_filled": -6.72, "lowest_empty": -1.46}, "HSE06-D3(BJ)": {"highest_filled": -7.18, "lowest_empty": -1.22}}, "dipole_e_Å": -0.13}, {"state": "the leaving gas", "is": "a molecule of H₂", "lengths_Å": {"H107–H111": 0.74}, "bonded_neighbours_Å": {"H107": "H111 0.74", "H111": "H107 0.74"}, "loewdin_charges_e": {"H107": 0.04, "H111": 0.04, "mean of all atoms": 0.04}, "homo_lumo_gap_eV": {"r²SCAN+rVV10": 10.91, "HSE06-D3(BJ)": 11.49}}], "vibrations_at_its_top": {"method": "r²SCAN+rVV10, harmonic, with imaginary wavenumbers written as negative", "moving_atoms": "H9OSi3", "zero_point_energy_less_the_reactants_eV": -0.08, "wavenumbers_per_cm": [2221, 2216, 2214, 2207, 2194, 2191, 2072, 2014, 1607, 1087, 1021, 996, 947, 938, 937, 937, 875, 859, 747, 702, 602, 568, 544, 464, 458, 410, 354, 332, 243, 182, 165, 145, 93, 76, 61, 44, 29, 25, -1119]}, "positions_Å": {"the saddle": "Si71 10.28 0.69 14.46; O106 11.15 0.84 15.86; H107 11.21 1.55 16.71; Si110 12.94 0.71 16.40; H111 12.09 1.81 17.44; H112 13.14 -0.19 15.20; Si113 13.49 -0.71 18.17; H114 13.73 0.08 19.41; H115 12.37 -1.65 18.43; H116 14.70 -1.50 17.85; Si117 14.58 2.34 16.02; H118 14.86 3.09 17.27; H119 14.12 3.32 15.00; H120 15.84 1.72 15.52", "the surface after the step": "Si71 10.28 0.73 14.50; O106 11.15 0.92 15.85; Si110 12.62 0.35 16.36; H112 13.09 -0.62 15.34; Si113 12.38 -0.81 18.38; H114 11.99 0.11 19.48; H115 11.36 -1.87 18.25; H116 13.69 -1.43 18.72; Si117 14.25 2.04 16.45; H118 13.97 3.00 17.55; H119 14.32 2.78 15.17; H120 15.55 1.37 16.71"}}, {"sort": "exchange of its SiH₃ with the face's O–H", "equation": "O–H* + Si₃H₈ → O–SiH₂(SiH₃)* + SiH₄", "reacting_bonds": {"where_the_path's_search_began": "at an OH bonded to one Si, with that group's own hydrogen", "bonds_to_form": ["H107–Si117", "Si110–O106"], "bonds_to_break": ["O106–H107", "Si110–Si117"]}, "outcome": "One saddle was found on the path.", "values": [{"quantity": "barrier, from the bound molecule to the highest saddle", "eV": {"r²SCAN+rVV10": 1.77, "HSE06-D3(BJ)": 1.84, "optB88-vdW": 1.83, "rev-vdW-DF2": 1.75, "ωB97M-V": 1.9}, "agreement": "The slab's 5 methods with dispersion span 0.15 eV, or 8% of r²SCAN+rVV10's value."}, {"quantity": "energy of the highest saddle, from the reactants apart", "eV": {"r²SCAN+rVV10": 1.29, "HSE06-D3(BJ)": 1.17, "optB88-vdW": 1.12, "rev-vdW-DF2": 1.26, "ωB97M-V": 1.33}, "agreement": "The slab's 5 methods with dispersion agree on the sign, and span 0.21 eV, or 16% of r²SCAN+rVV10's value."}, {"quantity": "reaction energy with all the products on the surface, from the reactants apart", "eV": {"r²SCAN+rVV10": -1.22, "HSE06-D3(BJ)": -1.31, "optB88-vdW": -1.46, "rev-vdW-DF2": -1.19, "ωB97M-V": -1.39}, "agreement": "The slab's 5 methods with dispersion agree on the sign, and span 0.27 eV, or 22% of r²SCAN+rVV10's value."}, {"quantity": "reaction energy with the by-product in the gas, from the reactants apart", "eV": {"r²SCAN+rVV10": -1.08, "HSE06-D3(BJ)": -1.11, "optB88-vdW": -1.25, "rev-vdW-DF2": -1.05, "ωB97M-V": -1.22}, "agreement": "The slab's 5 methods with dispersion agree on the sign, and span 0.20 eV, or 19% of r²SCAN+rVV10's value."}, {"quantity": "desorption energy of the by-product, which includes the surface's relaxation afterwards, with no barrier searched for", "eV": {"r²SCAN+rVV10": 0.14, "HSE06-D3(BJ)": 0.21, "optB88-vdW": 0.21, "rev-vdW-DF2": 0.14, "ωB97M-V": 0.17}, "agreement": "The slab's 5 methods with dispersion agree on the sign, and span 0.07 eV, or 50% of r²SCAN+rVV10's value."}], "states": [{"state": "the saddle", "is": "a saddle", "energy_eV": 1.29, "lengths_Å": {"H107–Si117": 2.11, "Si110–O106": 1.83, "O106–H107": 1.06, "Si110–Si117": 2.73}, "angles_deg": {"O106–H107–Si117": 141, "Si110–Si117–H107": 50, "H107–O106–Si110": 90, "Si117–Si110–O106": 79}, "imaginary_wavenumber_per_cm": 500, "bonded_neighbours_Å": {"O106": "H107 1.06, Si71 1.68, Si110 1.83", "H107": "O106 1.06", "Si110": "H111 1.48, H112 1.51, O106 1.83, Si113 2.34, Si117 2.73", "Si117": "H119 1.49, H120 1.49, H118 1.50, Si110 2.73"}, "loewdin_charges_e": {"O106": -0.72, "H107": 0.34, "Si110": 0.59, "Si117": 0.12, "mean of all atoms": 0.06}, "gap_eV": {"r²SCAN+rVV10": 3.75, "HSE06-D3(BJ)": 4.3}, "dipole_e_Å": -0.6}, {"state": "the path's end", "is": "a minimum", "energy_eV": -1.22, "lengths_Å": {"H107–Si117": 1.48, "Si110–O106": 1.64, "O106–H107": 2.67, "Si110–Si117": 4.42}, "bonded_neighbours_Å": {"O106": "Si71 1.60, Si110 1.64", "H107": "Si117 1.48", "Si110": "H112 1.48, H111 1.49, O106 1.64, Si113 2.35", "Si117": "H107 1.48, H118 1.48, H120 1.48, H119 1.48"}, "loewdin_charges_e": {"O106": -0.82, "H107": -0.08, "Si110": 0.84, "Si117": 0.53, "mean of all atoms": 0.06}, "gap_eV": {"r²SCAN+rVV10": 5.64, "HSE06-D3(BJ)": 6.37}, "dipole_e_Å": -0.15}, {"state": "the surface after the step", "is": "a minimum", "lengths_Å": {"Si110–O106": 1.65}, "bonded_neighbours_Å": {"O106": "Si71 1.61, Si110 1.65", "Si110": "H112 1.48, H111 1.48, O106 1.65, Si113 2.35"}, "loewdin_charges_e": {"O106": -0.82, "Si110": 0.85, "mean of all atoms": 0.06}, "gap_eV": {"r²SCAN+rVV10": 5.63, "HSE06-D3(BJ)": 6.36}, "band_edges_from_the_vacuum_eV": {"r²SCAN+rVV10": {"highest_filled": -7.02, "lowest_empty": -1.39}, "HSE06-D3(BJ)": {"highest_filled": -7.53, "lowest_empty": -1.17}}, "dipole_e_Å": -0.12}]}], "rates": {"about": "Rates are by transition-state theory, from each named method's energies on r²SCAN+rVV10's structures, with a value for each temperature. The spread is the range of the methods' logarithms. rev-vdW-DF2 and optB88-vdW are close kin, so their agreement shows little. Gases are ideal, with their translation, rigid rotation, symmetry number and spin. Calculated vibrations are r²SCAN+rVV10's harmonic ones, of the whole molecule and of the surface's light atoms that it engages. A small imaginary one counts as real, and any under 50 cm⁻¹ is raised to that. Estimated vibrations come from a rule of ours, which turns a gas's rigid motions into soft vibrations and is fitted to calculated ones, so their prefactors are only typical ones. On 919 calculated states, most of them outside that fit, it misses the free energy's thermal part by 12% on average (about 13-fold in a rate at 280 °C), and by far more with bulky ligands, so it's shifted to match a like calculated state where there is one. Every site is taken to cover 0.2 nm², to match the calculated one, to ignore its neighbours and to trap each molecule that strikes it while it's empty. Desorption follows from that by detailed balance. “At once” marks a constant over kT/h, about 10¹³ s⁻¹, where this theory fails and no spread is given. A reaction's rate is how fast an unreacted site is converted for good, if that were its only reaction. A product can fall back until its by-product leaves, or until a further step uses it up, which is assumed to take a second. Only the time that a site spends unreacted is counted, so a rate can exceed that step's. The rate includes the wait for a molecule, so it can't exceed the collisions, and methods that all reach that limit may still differ on the barrier. Tunnelling, other conformers and a weakly bound molecule's free gliding are left out, so the spread isn't the whole error. These are single steps on an ideal face, and not rates of growth.", "celsius": [150, 250, 350, 450], "gas_pressure_Pa": 10, "log10_collisions_with_a_site_per_second": [4.4, 4.4, 4.3, 4.3], "the_whole_molecule": {"vibrations": "calculated", "entropy_of_adsorption_J_per_mol_K_at_250_C_and_1_bar": -163, "desorption": {"log10_rate_constant_per_second": {"r²SCAN+rVV10": [12.3, "at once", "at once", "at once"], "rev-vdW-DF2": [12.2, "at once", "at once", "at once"], "optB88-vdW": [9.5, 10.9, 11.8, 12.5], "HSE06-D3(BJ)": [10.0, 11.3, 12.1, 12.7], "ωB97M-V": [11.3, 12.3, 13.0, "at once"], "spread": [2.8, null, null, null]}}, "log10_share_of_sites_taken_if_it_did_not_react": {"r²SCAN+rVV10": [-7.9, -8.8, -9.4, -9.8], "rev-vdW-DF2": [-7.8, -8.7, -9.3, -9.7], "optB88-vdW": [-5.1, -6.5, -7.5, -8.2], "HSE06-D3(BJ)": [-5.6, -6.9, -7.8, -8.4], "ωB97M-V": [-6.9, -8.0, -8.7, -9.2], "spread": [2.8, 2.3, 1.9, 1.6]}}, "reactions": [{"equation": "O–H* + Si₃H₈ → O–SiH(SiH₃)₂* + H₂", "vibrations": "calculated", "over_its_transition_state_from_the_bound_molecule": {"log10_prefactor_per_second_at_250_C": 12.0, "arrhenius_activation_energy_eV_at_250_C": {"r²SCAN+rVV10": 1.46, "rev-vdW-DF2": 1.46, "optB88-vdW": 1.52, "HSE06-D3(BJ)": 1.53, "ωB97M-V": 1.63}, "log10_rate_constant_per_second": {"r²SCAN+rVV10": [-5.4, -2.1, 0.2, 1.8], "rev-vdW-DF2": [-5.4, -2.0, 0.2, 1.8], "optB88-vdW": [-6.2, -2.7, -0.3, 1.4], "HSE06-D3(BJ)": [-6.3, -2.8, -0.4, 1.3], "ωB97M-V": [-7.4, -3.7, -1.2, 0.7], "spread": [2.0, 1.7, 1.4, 1.1]}}, "log10_reverse_rate_constant_per_second": {"r²SCAN+rVV10": [-14.6, -9.8, -6.6, -4.3], "rev-vdW-DF2": [-14.5, -9.7, -6.5, -4.2], "optB88-vdW": [-15.5, -10.6, -7.2, -4.8], "HSE06-D3(BJ)": [-14.3, -9.6, -6.5, -4.2], "ωB97M-V": [-16.3, -11.2, -7.8, -5.3], "spread": [2.0, 1.6, 1.3, 1.1]}, "desorption_of_its_by_product": {"log10_prefactor_per_second_at_250_C": 12.5, "log10_rate_constant_per_second": {"r²SCAN+rVV10": ["at once", 12.9, 12.8, 12.7], "rev-vdW-DF2": [12.8, 12.8, 12.7, 12.6], "optB88-vdW": [12.5, 12.5, 12.5, 12.5], "HSE06-D3(BJ)": [12.6, 12.6, 12.6, 12.5], "ωB97M-V": [12.8, 12.7, 12.7, 12.6], "spread": [null, 0.4, 0.3, 0.2]}}, "log10_chance_that_a_colliding_molecule_reacts_before_it_leaves": {"r²SCAN+rVV10": [-17.8, -15.3, -13.6, -12.3], "rev-vdW-DF2": [-17.6, -15.1, -13.4, -12.2], "optB88-vdW": [-15.7, -13.6, -12.2, -11.1], "HSE06-D3(BJ)": [-16.3, -14.1, -12.5, -11.4], "ωB97M-V": [-18.7, -16.0, -14.2, -12.8], "spread": [3.0, 2.4, 2.0, 1.7]}, "log10_rate_per_site_per_second_if_it_were_the_only_reaction": {"r²SCAN+rVV10": [-13.3, -10.9, -9.2, -8.0], "rev-vdW-DF2": [-13.1, -10.7, -9.1, -7.9], "optB88-vdW": [-11.3, -9.2, -7.8, -6.8], "HSE06-D3(BJ)": [-11.8, -9.7, -8.2, -7.1], "ωB97M-V": [-14.2, -11.6, -9.8, -8.5], "spread": [2.9, 2.4, 2.0, 1.7]}}, {"equation": "O–H* + Si₃H₈ → O–SiH₂(SiH₃)* + SiH₄", "vibrations": "calculated and estimated", "over_its_transition_state_from_the_bound_molecule": {"log10_prefactor_per_second_at_250_C": 12.0, "log10_rate_constant_per_second": {"r²SCAN+rVV10": [-7.8, -4.0, -1.4, 0.4], "rev-vdW-DF2": [-7.6, -3.8, -1.3, 0.5], "optB88-vdW": [-8.5, -4.6, -1.9, 0.0], "HSE06-D3(BJ)": [-8.7, -4.7, -2.0, -0.1], "ωB97M-V": [-9.4, -5.3, -2.5, -0.5], "spread": [1.8, 1.5, 1.2, 1.0]}}, "log10_rate_per_site_per_second_if_it_were_the_only_reaction": {"r²SCAN+rVV10": [-15.7, -12.8, -10.8, -9.4], "rev-vdW-DF2": [-15.4, -12.5, -10.6, -9.2], "optB88-vdW": [-13.6, -11.1, -9.4, -8.2], "HSE06-D3(BJ)": [-14.3, -11.6, -9.8, -8.5], "ωB97M-V": [-16.2, -13.2, -11.2, -9.7], "spread": [2.6, 2.1, 1.8, 1.5]}}]}, "run_times": ["placing of the adsorbate's starts, by geometry alone: 2 s on 4 vCPUs (AMD EPYC).", "relaxations with a learned potential, and not DFT, 2 runs (120 atoms): 1 to 39 s each on one shared H100.", "anneals by molecular dynamics, and relaxations with a learned potential, and not DFT, 3 runs (115 to 120 atoms): 34 to 61 s each on one shared H100.", "search for poses with the learned potential PET-MAD-S 1.6.0 and D3 (120 atoms): 1,889 s on 16 vCPUs (AMD EPYC).", "r²SCAN+rVV10 relaxation, with the learned potential PET-MAD choosing the steps, 14 runs (109 to 120 atoms): 41 to 245 s each on 16 vCPUs (AMD EPYC, Intel Xeon).", "r²SCAN+rVV10 single point, with a search for lower electronic states, 15 runs (109 to 120 atoms): 46 to 203 s each on 16 vCPUs (AMD EPYC, Intel Xeon).", "r²SCAN+rVV10 relaxation of a molecule in the DFT code, with the learned potential PET-MAD choosing the steps, 3 runs (2 to 11 atoms): 9 to 42 s each on 8 vCPUs (AMD EPYC, Intel Xeon).", "r²SCAN+rVV10 single point of a molecule in the DFT code, with a search for lower electronic states, 3 runs (2 to 11 atoms): 24 to 65 s each on 8 vCPUs (AMD EPYC, Intel Xeon).", "search for the step's paths with the learned potential PET-MAD and D3(BJ), 2 runs (120 atoms): 2,861 to 4,078 s each on 16 vCPUs (AMD EPYC).", "first guesses at the step's saddles with the learned potential PET-MAD and D3(BJ), 2 runs (120 atoms): 590 to 755 s each on 16 vCPUs (AMD EPYC).", "searches for saddles and their ends with a learned potential, and not DFT, 6 runs (120 atoms): 35 to 162 s each on one shared H100.", "turning groups about their bonds, with no energies, 2 runs: 3 s each on 4 vCPUs (AMD EPYC, Intel Xeon).", "checks of the proposed structures with the learned potential PET-MAD and D3(BJ), 2 runs (120 atoms): 156 to 204 s each on 8 vCPUs (AMD EPYC).", "r²SCAN+rVV10 search for saddles and their ends in the DFT code, with the learned potential PET-MAD choosing the steps, 2 runs (120 atoms): 1,114 to 1,559 s each on 32 vCPUs (AMD EPYC, Intel Xeon).", "rev-vdW-DF2 single point of a molecule in the DFT code, with a search for lower electronic states, 3 runs (2 to 11 atoms): 15 to 47 s each on 8 vCPUs (AMD EPYC, Intel Xeon).", "optB88-vdW single point of a molecule in the DFT code, with a search for lower electronic states, 3 runs (2 to 11 atoms): 13 to 27 s each on 8 vCPUs (AMD EPYC, Intel Xeon).", "HSE06-D3(BJ) single point of a molecule in the DFT code, with a search for lower electronic states, 3 runs (2 to 11 atoms): 14 to 31 s each on 8 vCPUs (AMD EPYC, Intel Xeon).", "ωB97M-V single point of a molecule in the DFT code, with a search for lower electronic states, 3 runs (2 to 11 atoms): 46 to 195 s each on 8 vCPUs (Intel Xeon).", "rev-vdW-DF2 single point, with a search for lower electronic states, 2 runs (109 to 120 atoms): 34 to 124 s each on 16 vCPUs (AMD EPYC, Intel Xeon).", "optB88-vdW single point, with a search for lower electronic states, 2 runs (109 to 120 atoms): 43 to 70 s each on 16 vCPUs (AMD EPYC, Intel Xeon).", "HSE06-D3(BJ) single point, with a search for lower electronic states (109 atoms): 16 s on one H200.", "ωB97M-V single point, with a search for lower electronic states (109 atoms): 32 s on one H200.", "rev-vdW-DF2 single points on 4 structures in the DFT code, with a search for lower electronic states, 2 runs (120 atoms): 148 to 219 s each on 16 vCPUs (AMD EPYC).", "optB88-vdW single points on 4 structures in the DFT code, with a search for lower electronic states, 2 runs (120 atoms): 349 to 568 s each on 16 vCPUs (Intel Xeon).", "HSE06-D3(BJ) single points on 4 structures in the DFT code, with a search for lower electronic states, 2 runs (120 atoms): 2,097 to 3,791 s each on 16 vCPUs (Intel Xeon).", "ωB97M-V single points on 4 structures in the DFT code, with a search for lower electronic states, 2 runs (120 atoms): 2,309 to 4,534 s each on 16 vCPUs (AMD EPYC, Intel Xeon).", "r²SCAN+rVV10 force constants by finite differences in the DFT code, 6 runs (109 to 120 atoms): 140 to 3,309 s each on 16 vCPUs (AMD EPYC, Intel Xeon).", "r²SCAN+rVV10 force constants by finite differences in the DFT code, 2 runs (2 to 11 atoms): 58 to 374 s each on 8 vCPUs (AMD EPYC, Intel Xeon).", "HSE06-D3(BJ) single point, with a search for lower electronic states (120 atoms): 616 s on 16 vCPUs (Intel Xeon).", "ωB97M-V single point, with a search for lower electronic states (120 atoms): 442 s on 16 vCPUs (AMD EPYC)."]}